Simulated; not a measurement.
{"formula": "CoAu2(CN)8·8H2O", "space_group": "P-1", "property": "electric field gradients and quadrupole couplings", "method": {"name": "r²SCAN+rVV10", "program": "dft", "known_error": "These runs use the DFT code's usual PAW data, as the ground state did."}, "notes": ["The gradients are for atoms at rest. Vzz is the tensor's principal value of largest size. A coupling is the size of eQVzz/h, for the isotope's tabulated quadrupole moment Q (Stone, IAEA, INDC(NDS)-0833, 2021). A site's number counts its element's sites in the structure's order.", "Spin–orbit coupling is left out, which can move the gradients at and beside Au. In our tests it moved some heavy elements' by next to nothing, and Bi's in Bi₂Se₃ by over half.", "The gradients are those of the magnetic state, whose order, uneven filling of the orbitals or slight distortion can give a site a gradient or an asymmetry that the structure's symmetry forbids. Where it makes a site's atoms differ, the largest is given. An NQR line leaves out the hyperfine field of that order, which would split it.", "Our tests had no ²H, and no ¹⁴N in a molecule. Where water or a CH₃, NH₃ or NH₄ group turns, a measured coupling is an average, and can be far smaller.", "The remaining notes are on the crystal's structure and ground state.", "Without a U, the gap in r²SCAN+rVV10 of a compound with moments on an open d shell can be several times too narrow.", "r²SCAN+rVV10 can choose the wrong magnetic order, or give one to a crystal that really has none."], "caution": "Some of these results are doubtful; see the notes after them.", "values": {"sites": {"Co": {"Vzz_1e21_V_per_m2": -16.2, "asymmetry": 0.21, "isotope": "59Co", "quadrupole_coupling_size_MHz": 164, "highest_NQR_line_MHz": 35.0}, "Au1": {"Vzz_1e21_V_per_m2": 58.0, "asymmetry": 0.04, "Vzz_axis": "at 90° to its shortest bond (to C)", "isotope": "197Au", "quadrupole_coupling_size_MHz": 768, "highest_NQR_line_MHz": 384}, "Au2": {"Vzz_1e21_V_per_m2": 60.9, "asymmetry": 0.06, "Vzz_axis": "at 90° to its shortest bond (to C)", "isotope": "197Au", "quadrupole_coupling_size_MHz": 806, "highest_NQR_line_MHz": 403}, "C1": {"Vzz_1e21_V_per_m2": -4.44, "asymmetry": 0.02}, "C2": {"Vzz_1e21_V_per_m2": -4.55, "asymmetry": 0.07}, "C3": {"Vzz_1e21_V_per_m2": -4.4, "asymmetry": 0.03}, "C4": {"Vzz_1e21_V_per_m2": -4.48, "asymmetry": 0.08}, "O1": {"Vzz_1e21_V_per_m2": -10.7, "asymmetry": 0.79, "isotope": "17O", "quadrupole_coupling_size_MHz": 6.64, "highest_NQR_line_MHz": 1.82}, "O2": {"Vzz_1e21_V_per_m2": -13.6, "asymmetry": 0.63, "isotope": "17O", "quadrupole_coupling_size_MHz": 8.45, "highest_NQR_line_MHz": 2.37}, "O3": {"Vzz_1e21_V_per_m2": -11.7, "asymmetry": 0.94, "isotope": "17O", "quadrupole_coupling_size_MHz": 7.26, "highest_NQR_line_MHz": 1.94}, "O4": {"Vzz_1e21_V_per_m2": -11.9, "asymmetry": 0.86, "isotope": "17O", "quadrupole_coupling_size_MHz": 7.35, "highest_NQR_line_MHz": 1.99}, "N1": {"Vzz_1e21_V_per_m2": -7.8, "asymmetry": 0.07, "isotope": "14N", "quadrupole_coupling_size_MHz": 3.86, "highest_NQR_line_MHz": 2.96}, "N2": {"Vzz_1e21_V_per_m2": -8.15, "asymmetry": 0.08, "isotope": "14N", "quadrupole_coupling_size_MHz": 4.03, "highest_NQR_line_MHz": 3.11}, "N3": {"Vzz_1e21_V_per_m2": -6.6, "asymmetry": 0.09, "isotope": "14N", "quadrupole_coupling_size_MHz": 3.26, "highest_NQR_line_MHz": 2.52}, "N4": {"Vzz_1e21_V_per_m2": -7.98, "asymmetry": 0.11, "isotope": "14N", "quadrupole_coupling_size_MHz": 3.95, "highest_NQR_line_MHz": 3.06}, "H1": {"Vzz_1e21_V_per_m2": 2.91, "asymmetry": 0.13, "isotope": "2H", "quadrupole_coupling_size_MHz": 0.201, "highest_NQR_line_MHz": 0.157}, "H2": {"Vzz_1e21_V_per_m2": 3.01, "asymmetry": 0.1, "isotope": "2H", "quadrupole_coupling_size_MHz": 0.208, "highest_NQR_line_MHz": 0.161}, "H3": {"Vzz_1e21_V_per_m2": 3.58, "asymmetry": 0.13, "isotope": "2H", "quadrupole_coupling_size_MHz": 0.247, "highest_NQR_line_MHz": 0.194}, "H4": {"Vzz_1e21_V_per_m2": 3.4, "asymmetry": 0.11, "isotope": "2H", "quadrupole_coupling_size_MHz": 0.235, "highest_NQR_line_MHz": 0.182}, "H5": {"Vzz_1e21_V_per_m2": 2.93, "asymmetry": 0.16, "isotope": "2H", "quadrupole_coupling_size_MHz": 0.202, "highest_NQR_line_MHz": 0.16}, "H6": {"Vzz_1e21_V_per_m2": 3.14, "asymmetry": 0.12, "isotope": "2H", "quadrupole_coupling_size_MHz": 0.217, "highest_NQR_line_MHz": 0.169}, "H7": {"Vzz_1e21_V_per_m2": 3.6, "asymmetry": 0.1, "isotope": "2H", "quadrupole_coupling_size_MHz": 0.249, "highest_NQR_line_MHz": 0.193}, "H8": {"Vzz_1e21_V_per_m2": 3.12, "asymmetry": 0.11, "isotope": "2H", "quadrupole_coupling_size_MHz": 0.216, "highest_NQR_line_MHz": 0.168}}}, "structure": {"cell": {"a": 6.378, "b": 8.295, "c": 10.093, "alpha": 93.16, "beta": 105.59, "gamma": 99.5}, "sites": [["Co", "1a", 0, 0, 0], ["Au", "1f", 0.5, 0, 0.5], ["Au", "1g", 0, 0.5, 0.5], ["C", "2i", 0.0069, 0.4232, 0.6842], ["C", "2i", 0.1003, 0.7294, 0.5917], ["C", "2i", 0.3198, 0.0076, 0.3063], ["C", "2i", 0.4512, 0.2233, 0.5518], ["O", "2i", 0.0159, 0.2532, 0.0335], ["O", "2i", 0.2564, 0.035, 0.9129], ["O", "2i", 0.3991, 0.4489, 0.1637], ["O", "2i", 0.4131, 0.7039, -0.0002], ["N", "2i", 0.0168, 0.3823, 0.7926], ["N", "2i", 0.1575, 0.8618, 0.6465], ["N", "2i", 0.2174, 0.0123, 0.1939], ["N", "2i", 0.4256, 0.3533, 0.5827], ["H", "2i", 0.0173, 0.3016, 0.9462], ["H", "2i", 0.1476, 0.3186, 0.1023], ["H", "2i", 0.2304, -0.003, 0.8158], ["H", "2i", 0.264, 0.7295, 0.9718], ["H", "2i", 0.3841, 0.1275, 0.9414], ["H", "2i", 0.4048, 0.6188, 0.0635], ["H", "2i", 0.4722, 0.4955, 0.2589], ["H", "2i", 0.4993, 0.3913, 0.1281]], "relaxed_in": "r²SCAN+rVV10", "starting_structure": "a measured one from the Crystallography Open Database"}, "ground_state": {"method": "r²SCAN+rVV10", "program": "dft", "energy_above_hull_meV_per_atom": 293, "magnetic_order": "ferromagnetic", "kind_of_order_is_decided_in_this_method": false}, "notes_on_the_results": {"notes": ["By Löwdin's projections in the DFT code, Au1's d orbitals hold 9.07 electrons, and dxy + dx²−y² − (dxz + dyz)/2 − dz² is −0.60, with z along the axis of Vzz; Au2's d orbitals hold 9.07 electrons, and dxy + dx²−y² − (dxz + dyz)/2 − dz² is −0.60, with z along the axis of Vzz. These counts move charge from anions to cations, so they compare only between sites with like neighbours, and to about 0.03 electron. A positive imbalance makes Vzz more positive, but uneven p orbitals, which aren't counted, often outweigh it.", "The gradient at Au1 and Au2 is less sure than the known error says. Those of linear gold(I) were 11 to 38% too small, and those of square-planar gold(III) up to 1.9 mm/s off, most of all where the measured one is near zero.", "Where the asymmetry is near 1, Vzz's sign and axis say little.", "The remaining notes are on the crystal's structure and ground state.", "Its volume ends 6% smaller than in the measured structure from which it began. The calculation leaves out thermal and zero-point expansion.", "The magnetic order is undecided, since the lowest states are too close to rank with confidence."]}, "run_times": {"this_property": ["r²SCAN+rVV10 single point with electric field gradients (43 atoms, 96 k-points, spin-polarised): 76 s on 16 vCPUs (Intel Xeon).", "r²SCAN+rVV10 single point (43 atoms, 96 k-points, spin-polarised): 2.2 min on 16 vCPUs (AMD EPYC).", "Together these used 56 vCPU-minutes."]}}